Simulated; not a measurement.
{"formula": "La2Mg4NiPd", "space_group": "Amm2", "property": "relaxed structure and formation energy", "method": {"name": "r²SCAN", "program": "dft", "known_error": "On alloys and other crystals with few anions or none in our tests, it missed measured formation enthalpies by 0.05 eV per atom and volumes by 1.5% on average. Its competing phases and elements may have used any of our builds. Put on one zero, their energies agreed within 0.13 meV per atom in nine of ten, but about one magnetic run in fifty ended in another state."}, "notes": ["A learned potential took the relaxation's first steps, and DFT finished it. No distortion of lower symmetry was looked for, except any that an order of spins or orbitals brings, so the crystal may be unstable against one.", "The hull is built from a list of measured and predicted phases of these elements, in the same method. Most of those were relaxed by a learned potential and then loosely by DFT, which in a few left the potential's cell as it was.", "In our tests the cohesive energies of 22 transition metals missed by 0.4 eV per atom on average, and a compound carries its elements' errors in proportion.", "The states at the Fermi level are averaged over about 0.1 eV.", "A label such as La1 counts that element's sites, in the structure's order.", "Our list of phases has no other structure of this formula, so none was compared."], "values": {"formation_energy_eV_per_atom": -0.371, "energy_above_hull_meV_per_atom": 3, "cohesive_energy_eV_per_atom": 3.3, "band_gap_eV": 0.0, "states_at_fermi_level_per_eV_per_atom": 0.56, "unenhanced_sommerfeld_coefficient_mJ_per_K2_per_mol_of_atoms": 1.32, "density_g_per_cm3": 4.86, "volume_Å3_per_atom": 23.09, "magnetic_order": "none", "dimensions_of_bonding": 3, "is_polar": true, "nearest_neighbours_Å": {"Mg–Ni": 2.76, "Mg–Pd": 2.81, "La–Ni": 2.86, "La–Pd": 2.91}, "neighbours": {"La1": "3 Ni (1 at 2.86 and 2 at 3.15 Å) and 10 Mg (2 at 3.36, 4 at 3.44 and 4 at 3.46 Å)", "La2": "3 Pd (1 at 2.91 and 2 at 3.11 Å) and 10 Mg (2 at 3.37, 4 at 3.50 and 4 at 3.52 Å)", "Mg1": "2 Ni at 2.76 Å, 1 Pd at 2.86 Å, 4 Mg (2 at 3.04, 1 at 3.17 and 1 at 3.34 Å) and 5 La (1 at 3.36, 2 at 3.46 and 2 at 3.50 Å)", "Mg2": "1 Ni at 2.79 Å, 2 Pd at 2.81 Å, 4 Mg (2 at 3.04 and 2 at 3.34 Å) and 5 La (1 at 3.37, 2 at 3.44 and 2 at 3.52 Å)", "Ni": "6 Mg (4 at 2.76 and 2 at 2.79 Å) and 3 La (1 at 2.86 and 2 at 3.15 Å)", "Pd": "6 Mg (4 at 2.81 and 2 at 2.86 Å) and 3 La (1 at 2.91 and 2 at 3.11 Å)"}, "lowest_mixture_of_other_formulas": [{"formula": "LaMg2Ni", "space_group": "Cmcm", "share_of_atoms": 0.5, "formation_energy_eV_per_atom": -0.208, "structure_is_from": "the Materials Project"}, {"formula": "LaMg2Pd", "space_group": "Cmcm", "share_of_atoms": 0.5, "formation_energy_eV_per_atom": -0.54, "structure_is_from": "the Materials Project"}], "energy_above_that_mixture_meV_per_atom": 3}, "structure": {"cell": {"a": 8.313, "b": 4.313, "c": 10.304}, "sites": [["La", "2a", 0, 0, 0], ["La", "2b", 0.5, 0, 0.1165], ["Mg", "4c", 0.1905, 0, 0.7129], ["Mg", "4c", 0.299, 0, 0.4011], ["Ni", "2a", 0, 0, 0.2777], ["Pd", "2b", 0.5, 0, 0.8345]], "relaxed_in": "r²SCAN", "before_relaxation": {"source": "a calculated one from the Open Quantum Materials Database", "space_group": "Amm2", "cell": {"a": 8.343, "b": 4.278, "c": 10.39}, "sites": [["La", "2a", 0, 0, 0], ["La", "2b", 0.5, 0, 0.1203], ["Mg", "4c", 0.1904, 0, 0.7141], ["Mg", "4c", 0.3001, 0, 0.4064], ["Ni", "2a", 0, 0, 0.2861], ["Pd", "2b", 0.5, 0, 0.8356]]}}, "notes_on_the_results": {"notes": ["The formation energy is relative to double hcp La, hcp Mg, ferromagnetic fcc Ni and fcc Pd (ferromagnetic in r²SCAN, unlike the real metal; the moments lower that metal by about 10 meV per Pd atom).", "The relaxed crystal is itself among the listed phases, one from OQMD.", "No lower state came from starting with parallel spins."]}, "run_times": {"relaxation_and_ground_state": ["The learned potential PET-OMat, first guess at the structure, which DFT may not use (8 atoms): 9 s on 4 vCPUs (Intel Xeon).", "r²SCAN single point (8 atoms, 72 k-points, spin-polarised): 22 s on 4 vCPUs (AMD EPYC).", "r²SCAN relaxation (8 atoms, 240 k-points, 5 steps): 15 s on 16 vCPUs (AMD EPYC).", "r²SCAN single point, 4 runs (8 atoms): from 18 s (240 k-points, light settings) to 37 s (480 k-points) on 4 vCPUs (AMD EPYC), summing to 2.0 min.", "r²SCAN single point with band energies (8 atoms, 240 k-points, bands at 222 k-points): 17 s on 16 vCPUs (AMD EPYC).", "Together these used 19 vCPU-minutes."]}}